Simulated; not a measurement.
{"formula": "MnNiPd2", "space_group": "P4/mmm", "property": "optical response and colour of a metal", "method": {"name": "r²SCAN", "program": "dft", "known_error": "In our tests on 21 metals, its reflectance near 633 nm missed the measured one by 4 percentage points in the median, but by 19 to 28 in copper, TiN and AuAl₂, and in an earlier test by 38 in VN."}, "notes": ["The spectrum is that of independent particles, without local fields or spin–orbit coupling. The free electrons' damping isn't calculated, but taken as 0.1 eV. The transitions between bands are smeared by 0.1 eV, and their lifetimes, which would smooth peaks and dips, are left out.", "A reflectance is a flat surface's at normal incidence, and the colour is that of its mirror reflection in daylight. They and ε are means over polarisations. The film is free-standing and has that mean ε, and the sunlight is AM1.5G. The sphere is far smaller than the wavelength, and a value for a range is a mean over photon energy. The dip is the lowest clear local minimum from 390 to 750 nm, and its place is only rough.", "These are the figures of the magnetic order that is given, and can change much with that order. The plasma energy and colour can be far off if the moments are false.", "The lowest plasmon is taken as the first energy at which ε₁ rises through zero with an ε₂ under 2, or under 5 if that zero is sharp.", "The remaining notes are on the crystal's structure and ground state.", "r²SCAN can give a metal moments that are too large, or that the real one lacks, and can choose the wrong order."], "structure": {"cell": {"a": 3.865, "c": 3.672}, "sites": [["Mn", "1a", 0, 0, 0], ["Ni", "1c", 0.5, 0.5, 0], ["Pd", "2e", 0, 0.5, 0.5]], "relaxed_in": "r²SCAN", "starting_structure": "a calculated one from the Alexandria database"}, "values": {"unscreened_plasma_energy_of_free_electrons_eV": 6.14, "polarisation_of_plasmon_and_onset": "none, as they are those of the mean ε", "lowest_plasmon_eV": null, "interband_onset_eV": null, "reflectance_percent": {"450 nm": 61, "550 nm": 57, "633 nm": 53, "650 nm": 52}, "permittivity_at_633_nm": {"ε1": 1.8, "ε2": 21}, "dip_in_reflectance": {"wavelength_nm": 660, "reflectance_percent": 52}, "interband_ε2": {"0.5 eV": 26, "0.75 eV": 34, "1 eV": 29, "1.25 eV": 21, "1.5 eV": 20, "2 eV": 21, "3 eV": 14, "5 eV": 5.3}, "colour_CIELAB": {"L*": 80, "a*": -3, "b*": -3, "C*": 4}, "sunlight_absorbed_by_an_opaque_piece_percent": 37, "daylight_through_a_10_nm_film_percent": 19, "width_of_hyperbolic_range_eV": 0.0, "absorption_of_a_small_sphere_in_water_um2_per_um3": {"400 to 700 nm": 14, "700 to 1350 nm": 5.9}, "mean_interband_ε2_from_800_to_2500_nm": 27}, "ground_state": {"method": "r²SCAN", "program": "dft", "energy_above_hull_meV_per_atom": 65, "magnetic_order": "ferromagnetic"}, "notes_on_the_results": {"notes": ["The free electrons' plasma energy is 6.14 eV (6.1 across c and 6.2 along c). The mean ε₁ first rises through zero at 1.82 eV, but with an ε₂ of 19 that is too damped to count as a plasmon. The mean ε has no plasmon up to 24 eV.", "Up to 8 eV, the mean ε₂ of the transitions between bands has local peaks of 34 at 0.8 eV and 23 at 2.3 eV. It is already over 1 at 0.3 eV, the lowest energy that is looked at, so no onset is given.", "At 633 nm, depending on the polarisation, it reflects 55% across c and 49% along c, a contrast of 6 points.", "The absorption of a small sphere of it in water has no strong, clear peak between 0.5 and 5 eV, but rises to 96 μm² per μm³ by 5 eV. The sphere's plasmon needs ε₁ near −3.5 and a small ε₂.", "From 2.05 eV to 2.45 eV, ε₁ is negative for one polarisation and positive for another, and that is the widest of several such stretches. But to count as hyperbolic it has to be larger in size than ε₂ in both, and no such range is 0.05 eV wide. Within that stretch it comes nearest at 2.31 eV, where ε is −4.8 + 23i across c and 4.9 + 23i along c."]}, "run_times": {"this_property": ["r²SCAN single point with independent-particle optics (4 atoms, 3,744 k-points, 1,872-point k-mesh for the optics, 76 bands, k·p interpolation between the k-points, spin-polarised): 2.0 min on 4 vCPUs (AMD EPYC)."]}}